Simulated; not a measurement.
{"formula": "Ni0.5Rh1.5Ge", "space_group": "Pnma", "property": "random alloy", "of": {"alloy": "(Ni1-xRhx)2Ge", "x": 0.75}, "method": {"name": "r²SCAN on a special quasirandom cell of 60 atoms, at 0 K and without the entropy of mixing", "program": "The DFT code, and icet 4.0 for the arrangement", "known_error": "We have no test on such alloys, and in our tests on eight alloys of two metals, the mixing energy missed the measured or fitted one by 17 meV per atom on average, and by 48 in Cu–Au."}, "notes": ["Neither end member was found to have moments, and the cell was calculated without spin.", "Ni is spread evenly over 2 kinds of site, though real atoms may prefer one.", "The formation energy is relative to fcc Rh, ferromagnetic fcc Ni and diamond Ge."], "structure": {"cell": {"a": 5.438, "b": 3.956, "c": 7.478}, "sites": [[{"Ni": 0.25, "Rh": 0.75}, "4c", 0.0317, 0.25, 0.2043], [{"Ni": 0.25, "Rh": 0.75}, "4c", 0.1639, 0.25, 0.5685], ["Ge", "4c", 0.2173, 0.25, 0.8939]], "relaxed_in": "r²SCAN", "starting_structure": "one between the relaxed Ni2Ge and Rh2Ge, both begun in the structure of Ni2Ge, which is a calculated one from the Materials Project"}, "values": {"mixing_energy_meV_per_atom": 0.6, "interaction_parameter_eV_per_shared_site": 0.004, "formation_energy_eV_per_atom": -0.415, "density_g_per_cm3": 10.58, "volume_Å3_per_atom": 13.41, "volume_above_vegards_law_percent": 0.9}, "ground_state": {"method": "r²SCAN", "program": "dft", "energy_above_hull_meV_per_atom": 32}, "notes_on_the_results": {"notes": ["Among measured and predicted phases the hull is of Rh2Ge (Pnma) and NiRhGe (Pnma), and lies 31 meV per atom below the end members in this structure, from which the mixing energy is taken.", "The mixing energy takes the end members on the cell's own k-points, and would be 0.6 meV per atom with them on their usual meshes. In our tests on small cells of metals, the k-points left errors of up to 4 meV per atom in the mixing energy.", "The structure is the supercell's average, in Ni2Ge's symmetry, and the atoms lie up to 0.16 Å from its sites. A learned potential took the relaxation's first steps, and DFT finished it."]}, "run_times": {"this_property": ["r²SCAN single point, 5 runs (12 atoms): from 11 s (240 k-points, light settings) to 32 s (630 k-points) on 4 vCPUs, summing to 98 s.", "r²SCAN relaxation, 2 runs (12 atoms): 9 s (280 k-points, 6 steps) and 15 s (630 k-points, 4 steps) on 16 vCPUs.", "r²SCAN single point with band energies (12 atoms, 320 k-points, bands at 290 k-points): 32 s on 4 vCPUs (AMD EPYC 9R45).", "The learned potential PET-MAD, first guess at the structure, which DFT may not use (12 atoms): 16 s on 4 vCPUs (AMD EPYC).", "r²SCAN single point, 10 runs (12 atoms): from 13 s (200 k-points, light settings) to 37 s (200 k-points, spin-polarised, light settings) on 4 vCPUs (AMD EPYC), summing to 4.5 min.", "r²SCAN single point, 5 runs: from 9 s (12 atoms, 200 k-points, spin-polarised, light settings) to 4.2 min (60 atoms, 120 k-points) on 16 vCPUs (AMD EPYC), summing to 6.0 min.", "r²SCAN relaxation, 2 runs: 9 s (12 atoms, 240 k-points, 4 steps) and 3.9 min (60 atoms, 60 k-points, 5 steps) on 16 vCPUs (AMD EPYC).", "r²SCAN single point with band energies (12 atoms, 280 k-points, bands at 250 k-points): 14 s on 16 vCPUs (AMD EPYC).", "The learned potential PET-MAD, relaxations of the shaken end members, with the choice of their supercell (60 atoms): 29 s on 4 vCPUs (Intel Xeon).", "icet and the learned potential PET-MAD, search for a special quasirandom structure, and its relaxation to start DFT from (60 atoms): 57 s on 4 vCPUs (Intel Xeon).", "Together these used 3.4 vCPU-hours.", "Its runs, timed or not, include those on its pure end members."]}}